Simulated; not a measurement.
{"formula": "KAu(N3)4", "space_group": "C2/c", "property": "Bader charges", "method": {"name": "r²SCAN, with Bader's analysis of the density", "program": "our DFT code", "known_error": "In our tests on over 100 crystals, our DFT code's and VASP's mean charges of an element differed by 0.01 e in the median, and by about 0.3 e at most, in perchlorates, where our DFT code's match a calculation with all the electrons."}, "notes": ["Sites are numbered by element in the order of the structure's list, and are given only where an element's atoms differ by 0.05 e or more.", "A Bader charge is not an oxidation state: in a salt it's usually smaller, and in an alloy it also counts how the atoms share the space.", "Our own script averages the atoms' charges, and gives any maximum of the density on a bond between two like atoms of a non-metal or metalloid to those atoms.", "The values leave out spin–orbit coupling.", "The remaining notes are on the crystal's structure and ground state.", "r²SCAN makes azides too stable beside N₂. So an azide can seem stable though the real one would release energy by giving off N₂.", "The gap in r²SCAN is typically 20 to 30% too narrow, by our tests."], "structure": {"cell": {"a": 10.767, "b": 10.444, "c": 7.651, "beta": 91.94}, "sites": [["K", "4e", 0, 0.0814, 0.25], ["Au", "4e", 0, 0.4924, 0.25], ["N", "8f", 0.0909, 0.1734, 0.9234], ["N", "8f", 0.1069, 0.2747, 0.8713], ["N", "8f", 0.1204, 0.3459, 0.3171], ["N", "8f", 0.1355, 0.3786, 0.8167], ["N", "8f", 0.1884, 0.099, 0.5455], ["N", "8f", 0.2177, 0.3775, 0.3877]], "relaxed_in": "r²SCAN", "starting_structure": "a calculated one from the Materials Project"}, "values": {"mean_charges_e": {"K": 0.91, "Au": 0.98, "N": -0.16}, "charges_of_unlike_sites_e": {"N1": -0.02, "N2": -0.2, "N3": -0.27, "N4": -0.25, "N5": -0.01, "N6": -0.19}, "mean_basin_volumes_Å3": {"K": 20.9, "Au": 21.0, "N": 14.4}}, "ground_state": {"method": "r²SCAN", "program": "our DFT code", "energy_above_hull_meV_per_atom": 572, "magnetic_order": "none"}, "run_times": {"this_property": ["Our DFT code, r²SCAN single point with Bader charges (28 atoms, 96 k-points): 17 s on 16 vCPUs (AMD EPYC)."]}}